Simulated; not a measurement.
{"step": "SiFN(CH3)2* → SiN(CH3)2* + F*", "face": "C49-TiSi₂(021)", "about": "Part of a network of reactions for the thermal atomic layer deposition of TiSi2 on itself. The slab was cut from the crystal at rev-vdW-DF2's lattice (a = 3.537, b = 13.585, c = 3.572 Å), and is 8.6 Å thick, with its lowest 56% of atoms held and Si outermost. In rev-vdW-DF2 it had the lowest surface energy, by only 0.1%, of 34 endings of 9 low-index faces that aren't polar, each in its smallest cell, at chemical potentials midway between those of the film's equilibria with its two neighbouring solids. In rev-vdW-DF2's tests of this slab with Cl, CO and an adatom, a finer k-mesh than the energies' moved an energy of adsorption by up to 0.010 eV (0.7%), a wider cell (where the site was the same) by 0.01 eV (0.8%), and more held layers by 0.04 eV (3.3%), where the percentages are of those energies' mean size. By rev-vdW-DF2's static energies this ending would take up more Si even at the film's Si-poor limit, so a lone fragment here binds to a face that would probably be partly covered. The solid TiSi2 of a cycle's reactions is the usual form, against which this one's static energy is -0.015 eV an atom in rev-vdW-DF2. The film is taken to be this form of the crystal, though it may grow in another, or be amorphous.", "method": "Plane-wave PAW DFT in our DFT code. rev-vdW-DF2 made the structures and vibrations, from starts that learned potentials proposed, and r²SCAN+rVV10, optB88-vdW and RPBE are single points on those structures. optB88-vdW is close kin to rev-vdW-DF2, so their agreement shows little, and RPBE has no dispersion, so it binds large fragments too weakly. A star marks what is adsorbed. Each fragment is alone in its cell on a clean face, where a film that grows is crowded and rough. Energies are electronic, with no zero-point energy unless they say so. The slab is Ti30Si60, with its lowest 50 atoms held, in a cell of 1.36 nm² by 27.5 Å, with a dipole correction. Its k-mesh is 2×2 shifted for structures and 3×3 for energies, which are extrapolated from a Gaussian smearing of 0.2 eV. Each energy had a search for lower electronic states. rev-vdW-DF2's also tested for a magnet, and the other methods have spin only where it found one. Wavenumbers are with the slab held still, so by the reduced mass the stretch of a bond to one of its atoms is too low, by up to about half where that atom is much the lighter. Reactants and products are each at their lowest found, and apart, from runs that aren't among those timed here. Atoms count as bonded within 1.22 times the sum of their covalent radii plus 0.1 Å, and hollows of different stacking aren't told apart.", "search": "The learned potential PET-MAD began 18 scans and 40 guesses with the bonds half made, and refined the lowest, which it also tried at 24 other places. Another learned potential climbed from 32 copies of the lowest tops. DFT tried 4 of the lowest paths, and a lower one may exist. Moves between sites and conformers are taken to be faster than the step. One calculator jumped between all these structures, which is the likely cause of any warning on its trajectory's energy.", "known_errors": ["Against 15 barriers of small molecules on Ru, Rh, Ir and NiAl, derived from measurements (three are those of functionals that match molecular beams, one of them RPBE), the mean absolute error was 0.41 eV (46% of the mean size) in rev-vdW-DF2, 0.50 (55%) in r²SCAN+rVV10, 0.35 (39%) in optB88-vdW and 0.16 (18%) in RPBE. On average rev-vdW-DF2 put the 7 from the gas 0.56 eV (77%) too low, the 5 splittings on the surface 0.29 eV (31%) too low and the 3 recombinations 0.28 eV (22%) too high. In rev-vdW-DF2, 29 differences between them of over 0.2 eV (0.87 on average) were 58% off, and 86% had the right sign. So rev-vdW-DF2 missed our pass mark (0.2 eV and 25%, with differences under 50% off and 85% right in sign). RPBE met it. Trends between faces are barely tested. No measured case had a halogen, a precursor or a large ligand, or was on Mo or a silicide.", "A random 162 steps were searched again on PET-MAD alone, about three times as hard and from another seed. In rev-vdW-DF2 its top was over 0.1 eV lower (about 14% of a typical barrier) in 24, and that much higher in 11. Only 10 of the lower ones were converged saddles that lead to the products, and those were at most 0.5 eV lower.", "As a test of the program alone, VASP made r²SCAN+rVV10 single points on the same structures for 1099 steps of smaller fragments without spin. Its barriers differed from our DFT code's by a mean 0.004 eV (0.6% of their mean size), and by at most 0.03."], "outcome": "The top is a saddle that was converged on DFT's forces, with a negative curvature along its mode. DFT relaxations from its two sides gave the structures before and after it. Those could stop at 0.05 eV/Å, so either may be a shelf and no true minimum.", "top_above_the_reactants_eV": {"rev-vdW-DF2": 0.86, "r²SCAN+rVV10": 0.99, "optB88-vdW": 0.83, "RPBE": 0.67, "range": "0.32 eV, 38% of their mean size (0.16 eV without RPBE)"}, "reaction_energy_eV": {"rev-vdW-DF2": -0.07, "r²SCAN+rVV10": -0.1, "optB88-vdW": -0.03, "RPBE": -0.21, "range": "0.18 eV, 176% of their mean size (0.07 eV without RPBE)", "signs": "too near zero to tell"}, "rates": {"about": "By transition-state theory, at kT/h over the highest in free energy of the top and the two sides, with no tunnelling, diffusion or count of equivalent paths. Where two fragments meet, a constant is per site, and is to be multiplied by both coverages. The adsorbate's atoms vibrate harmonically on a rigid slab, with imaginary modes and those under 50 cm⁻¹ raised to that, which understates the entropy of what is loosely bound.", "°C": [200, 300, 400], "forward": {"rev-vdW-DF2_zero_point_change_to_the_top_eV": -0.06, "rev-vdW-DF2_prefactor_over_the_top_at_300_°C_per_s": "8.2e+13", "log10_rate_constant_per_s": {"rev-vdW-DF2": [5.3, 6.8, 8.0], "r²SCAN+rVV10": [3.9, 5.7, 7.0], "optB88-vdW": [5.5, 7.1, 8.1], "RPBE": [7.3, 8.5, 9.4], "range": [3.4, 2.8, 2.4], "range_without_RPBE": [1.6, 1.4, 1.1]}}, "backward": {"rev-vdW-DF2_zero_point_change_to_the_top_eV": -0.01, "rev-vdW-DF2_prefactor_over_the_top_at_300_°C_per_s": "3.4e+12", "log10_rate_constant_per_s": {"rev-vdW-DF2": [2.7, 4.4, 5.6], "r²SCAN+rVV10": [1.0, 3.0, 4.4], "optB88-vdW": [3.4, 5.0, 6.1], "RPBE": [3.3, 4.9, 6.0], "range": [2.4, 2.0, 1.7], "range_without_RPBE": [2.4, 2.0, 1.7]}}}, "in_rev-vdW-DF2": {"apart": {"SiFN(CH3)2*": "N to 1 Si; Si to 2 Si and 1 Ti", "SiN(CH3)2*": "Si to 4 Si and 2 Ti", "F*": "F to 1 Si and 1 Ti"}, "along_the_path": {"before": {"eV_against_the_top_on_the_structures_mesh": -0.78, "parting_Si10–F11_Å": 1.63, "bonded": "N to 1 Si; Si to 2 Si and 1 Ti"}, "top": {"eV_against_the_top_on_the_structures_mesh": 0.0, "parting_Si10–F11_Å": 1.99, "bonded": "Si to 3 Si and 1 Ti; F to 1 Si"}, "after": {"eV_against_the_top_on_the_structures_mesh": -0.51, "parting_Si10–F11_Å": 3.42, "bonded": "Si to 2 Si and 1 Ti; F to 1 Si"}}, "at_the_top": {"bonds_to_the_slab_Å": {"Si10–Si(s)": [2.41, 2.69, 2.89], "Si10–Ti(s)": [2.49], "F11–Si(s)": [1.87]}, "own_bonds_Å": {"C1–N5": 1.46, "N5–C6": 1.46, "N5–Si10": 1.7, "Si10–F11": 1.99}, "bader_charge_e": -0.47, "bader_charges_e": {"C1": 0.34, "N5": -1.46, "C6": 0.35, "Si10": 1.12, "F11": -0.9}, "work_function_eV": {"clean": 4.95, "with_it": 4.42}, "d_band_centre_of_the_bonded_atoms_when_clean_eV": 1.01, "largest_move_of_a_slab_atom_Å": 0.17, "wavenumbers_cm-1": "146i 44 58 80 114 133 159 171 198 212 282 311 373 405 683 986 1051 1075 1121 1154 1276 1399 1418 1424 1429 1444 1466 2894 2901 2940 2948 3012 3019", "structure_Å": "C1 0.00 0.00 2.98; H2 0.01 0.73 2.16; H3 -0.41 0.49 3.88; H4 1.04 -0.30 3.19; N5 -0.82 -1.16 2.63; C6 -0.98 -2.12 3.72; H7 -1.61 -2.96 3.40; H8 -1.45 -1.64 4.60; H9 0.00 -2.52 4.03; Si10 -1.54 -1.40 1.11; F11 -3.41 -1.26 1.74; Ti(s) -1.91 -1.19 -1.35; Si(s) 0.70 -0.97 -0.32; Si(s) -4.23 -1.35 0.06; Si(s) -1.69 -3.60 0.15"}}, "run_times": ["a search for a fragment's poses with the learned potential PET-MAD (101 atoms): 586 s on 16 vCPUs (AMD EPYC).", "a search for a step's saddles with the learned potential PET-MAD (101 atoms): 939 s on 16 vCPUs (AMD EPYC).", "rev-vdW-DF2 search for a saddle and its ends in our DFT code, with the learned potential PET-MAD choosing the steps, 2 runs (101 atoms): 1,144 to 1,239 s each on 16 vCPUs (AMD EPYC, Intel Xeon).", "rev-vdW-DF2 relaxation of a slab in our DFT code (90 atoms): 52 s on 16 vCPUs (Intel Xeon).", "rev-vdW-DF2 single point on a slab in our DFT code, with a search for lower electronic states, 3 runs (90 to 101 atoms): 22 to 689 s each on 16 vCPUs (AMD EPYC, Intel Xeon).", "r²SCAN+rVV10 single point on a slab in our DFT code, with a search for lower electronic states, 2 runs (90 to 101 atoms): 124 to 154 s each on 16 vCPUs (AMD EPYC).", "optB88-vdW single point on a slab in our DFT code, with a search for lower electronic states, 2 runs (90 to 101 atoms): 68 to 77 s each on 16 vCPUs (Intel Xeon).", "RPBE single point on a slab in our DFT code, with a search for lower electronic states, 2 runs (90 to 101 atoms): 38 to 63 s each on 16 vCPUs (AMD EPYC).", "searches for saddles and their ends with a learned potential, and not DFT (101 atoms): 21 s on one shared H100.", "rev-vdW-DF2 force constants of an adsorbate by finite differences in our DFT code, 2 runs (101 atoms): 886 to 1,983 s each on 16 vCPUs (Intel Xeon)."]}